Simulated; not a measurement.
{"step": "Rh(EtCp)(cod)* → Rh(cyclo[CH2CH2CHCHCH2CHCHCH])(EtCp)* + H*", "covered_by": "O*, 12 in the cell, or 7.6 a nm²", "abbreviations": {"EtCp": "ethylcyclopentadienyl, C7H9", "cod": "1,5-cyclooctadiene, C8H12"}, "face": "Rh(111)", "about": "Part of a network of reactions for the thermal atomic layer deposition of Rh on itself. The slab was cut from the crystal at rev-vdW-DF2's lattice (a = 3.811 Å), and is 6.6 Å thick, with its lowest 50% of atoms held. In rev-vdW-DF2's tests of this slab with Cl, CO and an adatom, a finer k-mesh than the energies' moved an energy of adsorption by up to 0.01 eV (0.6%), a wider cell (where the site was the same) by 0.04 eV (2.1%), and more held layers by 0.06 eV (3.0%), where the percentages are of those energies' mean size. The clean slab has no moment in rev-vdW-DF2, but r²SCAN+rVV10 has a magnetic state that is 3 meV an atom lower, which isn't used.", "method": "Plane-wave PAW DFT in our DFT code. rev-vdW-DF2 made the structures and vibrations, from starts that learned potentials proposed, and r²SCAN+rVV10, optB88-vdW and RPBE are single points on those structures. optB88-vdW is close kin to rev-vdW-DF2, so their agreement shows little. RPBE has no dispersion, so it binds large fragments too weakly, to the slab and to each other. A star marks what is adsorbed. Energies are electronic, with no zero-point energy unless they say so. PET-MAD ran with D3 dispersion. The slab is Rh100, with its lowest 50 atoms held, in a cell of 1.57 nm² by 27.5 Å, with a dipole correction. Its k-mesh is 2×2 shifted for structures and 3×3 for energies, which are extrapolated from a Gaussian smearing of 0.2 eV. Each energy had a search for lower electronic states. rev-vdW-DF2's also tested for a magnet, and the other methods have spin only where it found one. In a bond or a structure the slab's atoms are marked (s) and the layer's (l), and z is from the slab's highest atom under the layer alone. Atoms count as bonded within 1.22 times the sum of their covalent radii plus 0.1 Å, and hollows of different stacking aren't told apart. Wavenumbers are with the slab held still, so by the reduced mass the stretch of a bond to one of its atoms is too low, by up to about half where that atom is much the lighter. The layer is held still too, so the stretch of a heavy atom's bond to one of its light atoms can be several times too low. The layer's copies are spectators, and whatever the equation names is added to them. Every structure has that same count, which stay whole on the slab but are arranged anew, and its energy is taken against the layer alone, as its own search arranged it, which needn't be the lowest way. What is added can squeeze the spectators into the rest of a small cell, which can cost more than on a wide face at this coverage. Only a metal atom that is added, bare or in a complex, may bond to spectators, and not if one of its ligands is their like. Any other bond to one counts as another species, and so as another step. Whether such a layer would form, or last at a process's temperature, isn't tested here. Each reactant and product is at its lowest found, in a cell of its own with the whole layer. But Rh(EtCp)(cod)* was sought by landing the free molecule, so a lower form may lie behind a barrier. A path may pass through such a form, and the values still count from the given one.", "the_layer_alone_in_rev-vdW-DF2": {"copies_by_their_bonds": {"O to 3 Rh": 12}}, "search": "The learned potential PET-MAD began 18 scans and 40 guesses with the bonds half made, tried tops in 64 further arrangements of the spectators, and refined the lowest. DFT tried 3 of its lowest paths, and a lower one may exist. Moves between sites, of the spectators too, are taken to be faster than the step.", "known_errors": ["Against 15 barriers of small molecules on Ru, Rh, Ir and NiAl, derived from measurements (three are those of functionals that match molecular beams, one of them RPBE), the mean absolute error was 0.41 eV (46% of the mean size) in rev-vdW-DF2, 0.50 (55%) in r²SCAN+rVV10, 0.35 (39%) in optB88-vdW and 0.16 (18%) in RPBE. On average rev-vdW-DF2 put the 7 from the gas 0.56 eV (77%) too low, the 5 splittings on the surface 0.29 eV (31%) too low and the 3 recombinations 0.28 eV (22%) too high. In rev-vdW-DF2, 29 differences between them of over 0.2 eV (0.87 on average) were 58% off, and 86% had the right sign. So rev-vdW-DF2 missed our pass mark (0.2 eV and 25%, with differences under 50% off and 85% right in sign). RPBE met it. Trends between faces are barely tested. No measured case had a halogen, a precursor or a large ligand, or was on Mo or a silicide.", "In all 26 whole reactions that were checked against tabulated enthalpies (of metal halides, carbonyls and RuO₄), all four methods put the way from the gaseous precursor to the film too far uphill, by a mean 1.6 to 1.9 eV a molecule (47% to 57% of the mean size). Their spread doesn't show this error, and how it's shared among the steps is unknown.", "That check is of clean faces. Among spectators only two values were checked, water's binding among O on Ru and CO's barrier to burning among O on Rh (with 0.44 of a layer, against the measured 0.5), and the mean absolute error was 0.18 eV (20% of the mean size) in rev-vdW-DF2, 0.33 (37%) in r²SCAN+rVV10, 0.18 (21%) in optB88-vdW and 0.27 (30%) in RPBE. These are too few for a pass.", "A lower arrangement may exist. A fragment that is no step's reactant has seldom had such a start.", "Of 161 random states and tops on covered faces, a search twice as long from another seed found one lower by over 0.1 eV for 29 (18%), by 1.12 eV at most, and only a higher one for 25. It found one for 1 of the 2 that had none.", "In 14 random cases with no spin in the narrower cells, VASP's r²SCAN+rVV10 gave the saddles' heights over their two ends within 0.008 eV of this program's on average (1.0% of their mean size), and 0.04 eV at worst."], "outcome": "The top is a saddle that was converged on DFT's forces, with a negative curvature along its mode. DFT relaxations from its two sides gave the structures before and after it. Those could stop at 0.05 eV/Å, so either may be a shelf and no true minimum.", "top_above_the_reactants_eV": {"covered": {"rev-vdW-DF2": 0.89, "r²SCAN+rVV10": 0.76, "optB88-vdW": 1.09, "RPBE": 1.66, "range": "0.90 eV, 82% of their mean size (0.33 eV without RPBE)"}, "clean": {"rev-vdW-DF2": 0.65, "r²SCAN+rVV10": 0.65, "optB88-vdW": 0.65, "RPBE": 0.82}}, "top_above_the_free_molecule_eV": {"covered": {"rev-vdW-DF2": -0.46, "r²SCAN+rVV10": -0.8, "optB88-vdW": -0.57, "RPBE": 1.76, "range": "2.56 eV, 285% of their mean size (0.34 eV without RPBE)", "signs": "differ, but only by RPBE's"}, "clean": {"rev-vdW-DF2": -0.91, "r²SCAN+rVV10": -1.31, "optB88-vdW": -0.97, "RPBE": 1.19}}, "rise_of_the_top_from_the_clean_face_eV": {"rev-vdW-DF2": 0.46, "r²SCAN+rVV10": 0.51, "optB88-vdW": 0.4, "RPBE": 0.57, "range": "0.17 eV, 35% of their mean size (0.11 eV without RPBE)", "signs": "agree"}, "rates": {"about": "By transition-state theory, at kT/h over the highest in free energy of the top and the two sides, with no tunnelling, diffusion or count of equivalent paths. Where two fragments meet, a constant is per site, and is to be multiplied by both coverages. The adsorbate's atoms vibrate harmonically on a rigid slab, with imaginary modes and those under 50 cm⁻¹ raised to that, which understates the entropy of what is loosely bound. They leave out the layer's own vibrations and the entropy of its arrangements. The products apart have no energy here, so no rise to them is counted.", "°C": [200, 300, 400], "forward": {"rev-vdW-DF2_zero_point_change_to_the_top_eV": -0.22, "rev-vdW-DF2_prefactor_over_the_top_at_300_°C_per_s": "7.4e+11", "log10_rate_constant_per_s": {"rev-vdW-DF2": [4.6, 5.9, 6.9], "r²SCAN+rVV10": [6.0, 7.1, 7.8], "optB88-vdW": [2.5, 4.2, 5.4], "RPBE": [-3.5, -0.8, 1.1], "range": [9.5, 7.9, 6.7], "range_without_RPBE": [3.5, 2.9, 2.4]}}, "from_the_gas": {"about": "Of an ideal gas that is trapped at every collision, and then either leaves or takes this step, on 15 sites a nm². It assumes a free way to where the path begins, which may be a ready hole in the layer, so the real chance may be orders of magnitude lower.", "collisions_per_site_and_s_at_10_Pa": [4600.0, 4200.0, 3900.0], "log10_chance_per_collision_if_the_way_in_is_free": {"rev-vdW-DF2": [-0.1, -0.5, -1.0], "r²SCAN+rVV10": [0.0, 0.0, 0.0], "optB88-vdW": [0.0, -0.1, -0.4], "RPBE": [-23.0, -19.8, -17.6], "range": [23.0, 19.8, 17.6], "range_without_RPBE": [0.1, 0.5, 1.0]}}}, "in_rev-vdW-DF2": {"apart": {"Rh(EtCp)(cod)*": "it lies clear of the slab"}, "along_the_path": {"before": {"eV_against_the_top_on_the_structures_mesh": -0.51, "parting_C35–H36_Å": 1.13, "bonded": "H to 1 Rh"}, "top": {"eV_against_the_top_on_the_structures_mesh": 0.0, "parting_C35–H36_Å": 1.55, "bonded": "C to 1 Rh (×2); H to 2 Rh"}, "after": {"eV_against_the_top_on_the_structures_mesh": -0.43, "parting_C35–H36_Å": 2.41, "bonded": "C to 1 Rh (×2); H to 3 Rh"}}, "at_the_top": {"bonds_to_the_slab_Å": {"C18–Rh(s)": [2.32], "C35–Rh(s)": [2.27], "H36–Rh(s)": [1.65, 1.99]}, "own_bonds_Å": {"C2–C6": 1.53, "Rh1–C9": 2.3, "C6–C9": 1.5, "Rh1–C10": 2.18, "C9–C10": 1.45, "Rh1–C12": 2.22, "C10–C12": 1.43, "Rh1–C14": 2.22, "C12–C14": 1.43, "Rh1–C16": 2.3, "C9–C16": 1.41, "C14–C16": 1.44, "Rh1–C18": 2.23, "Rh1–C20": 2.13, "C18–C20": 1.45, "C20–C22": 1.51, "C22–C25": 1.54, "Rh1–C28": 2.17, "C25–C28": 1.52, "Rh1–C30": 2.15, "C28–C30": 1.42, "C30–C32": 1.51, "C18–C35": 1.5, "C32–C35": 1.54}, "bader_charge_e": 0.5, "bader_charges_e": {"Rh1": 0.52, "C2": 0.03, "C6": 0.07, "C9": -0.06, "C10": -0.11, "C12": -0.08, "C14": -0.1, "C16": -0.07, "C18": -0.23, "C20": -0.07, "C22": 0.05, "C25": 0.05, "C28": -0.08, "C30": -0.09, "C32": 0.05, "C35": -0.1}, "work_function_eV": {"the_layer_alone": 6.37, "with_it": 4.56}, "wavenumbers_cm-1": "841i 23 38 42 62 70 75 94 108 132 155 170 187 235 237 244 276 289 310 322 348 358 371 408 420 451 460 489 524 549 568 578 591 626 693 726 761 777 789 811 812 821 840 842 870 872 892 897 909 918 949 970 972 974 1001 1001 1028 1044 1048 1058 1060 1076 1112 1149 1170 1180 1196 1209 1213 1239 1244 1278 1298 1303 1304 1320 1340 1346 1358 1364 1370 1377 1412 1421 1422 1441 1448 1452 1454 1473 1720 2575 2901 2910 2929 2940 2946 2950 2954 2963 2983 2993 3005 3013 3021 3023 3041 3119 3125 3151 3154", "to_the_nearest_spectators_Å": ["H24–O(l) 2.24", "H15–O(l) 2.40", "H17–O(l) 2.41"], "structure_Å": "Rh1 0.00 0.00 4.07; C2 3.90 0.85 4.37; H3 4.89 0.59 4.75; H4 4.01 1.76 3.76; H5 3.56 0.05 3.70; C6 2.91 1.06 5.52; H7 3.27 1.88 6.17; H8 2.89 0.17 6.17; C9 1.51 1.40 5.10; C10 0.32 1.17 5.88; H11 0.30 0.72 6.87; C12 -0.81 1.73 5.20; H13 -1.84 1.76 5.55; C14 -0.33 2.19 3.93; H15 -0.93 2.65 3.14; C16 1.10 2.02 3.90; H17 1.74 2.29 3.06; C18 -0.47 -1.01 2.15; H19 0.16 -0.11 1.84; C20 -1.64 -0.73 2.94; H21 -2.24 0.14 2.62; C22 -2.43 -1.80 3.67; H23 -3.13 -1.27 4.34; H24 -3.05 -2.39 2.98; C25 -1.50 -2.69 4.51; H26 -2.07 -3.11 5.36; H27 -1.15 -3.56 3.93; C28 -0.31 -1.91 5.05; H29 -0.35 -1.70 6.13; C30 0.97 -1.88 4.46; H31 1.83 -1.69 5.11; C32 1.33 -2.56 3.16; H33 1.49 -3.65 3.29; H34 2.31 -2.16 2.83; C35 0.24 -2.34 2.10; H36 1.34 -1.97 1.07; H37 -0.48 -3.17 2.10; Rh(s) -0.80 -0.53 -0.10; Rh(s) 0.56 -2.83 -0.10; Rh(s) 1.90 -0.50 -0.15; O(l) -3.33 -3.65 1.15; O(l) -2.18 3.20 1.17; O(l) 0.61 3.22 1.14"}}, "notes": ["Rh(EtCp)(cod)* is bound differently on the clean face (C to 1 Rh (×2)), so the two faces' values are of unlike states.", "In RPBE the reactant lies above the free molecule at this structure, so barriers and rates from that state mean little there."], "doubts": ["The barrier to getting through the layer from the gas has no estimate here, and may be what limits this step.", "Some of these results are doubtful; see the notes after them."], "notes_on_the_results": {"doubts": ["Rh(EtCp)(cod)* has no bond to the surface, but a Bader charge of +0.60 e in rev-vdW-DF2. The energy of such a transfer of charge depends on the cell's area, and these functionals tend to overstate it."]}, "run_times": ["a search for a fragment's layers with the learned potential PET-MAD (133 atoms): 1,316 s on 16 vCPUs (AMD EPYC).", "anneals by molecular dynamics, and relaxations with a learned potential, and not DFT (112 atoms): 91 s on one shared H100.", "relaxations with a learned potential, and not DFT (112 atoms): 1 s on one shared H100.", "rev-vdW-DF2 relaxation of a slab in our DFT code, 5 runs (112 atoms): 83 to 259 s each on 16 vCPUs (AMD EPYC, Intel Xeon).", "rev-vdW-DF2 single point on a slab in our DFT code, with a search for lower electronic states, 4 runs (112 to 149 atoms): 72 to 1,824 s each on 16 vCPUs (AMD EPYC, Intel Xeon).", "a search for a fragment's poses with the learned potential PET-MAD (137 atoms): 1,999 s on 16 vCPUs (Intel Xeon).", "a search for a step's saddles with the learned potential PET-MAD, 2 runs (137 to 149 atoms): 2,618 to 2,694 s each on 16 vCPUs (AMD EPYC).", "a search for a fragment's poses among spectators with the learned potential PET-MAD (149 atoms): 490 s on 16 vCPUs (AMD EPYC).", "rev-vdW-DF2 search for a saddle and its ends in our DFT code, with the learned potential PET-MAD choosing the steps (149 atoms): 2,800 s on 16 vCPUs (AMD EPYC).", "r²SCAN+rVV10 single point on a slab in our DFT code, with a search for lower electronic states, 2 runs (112 to 149 atoms): 408 to 1,424 s each on 16 vCPUs (AMD EPYC, Intel Xeon).", "optB88-vdW single point on a slab in our DFT code, with a search for lower electronic states, 2 runs (112 to 149 atoms): 104 to 272 s each on 16 vCPUs (AMD EPYC, Intel Xeon).", "RPBE single point on a slab in our DFT code, with a search for lower electronic states, 2 runs (112 to 149 atoms): 100 to 264 s each on 16 vCPUs (AMD EPYC, Intel Xeon).", "rev-vdW-DF2 force constants of an adsorbate by finite differences in our DFT code, 7 runs (149 atoms): 1,221 to 4,909 s each on 16 vCPUs (AMD EPYC, Intel Xeon)."]}